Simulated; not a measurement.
{"formula": "FeTe2O5Cl", "space_group": "P2_1/c", "property": "a calculation that gave no result", "of": {"calculation": "magnetocrystalline anisotropy", "settings": {"functional": "r2SCAN", "self-consistent": false}}, "method": {"name": "magnetocrystalline anisotropy, for the crystal as relaxed in r²SCAN+U+rVV10 (U = 2.5 eV on Fe)", "program": "dft"}, "notes": ["The remaining notes are on the crystal's structure and ground state.", "In our tests on oxides, the gap in r²SCAN with a U missed measured ones by 0.5 eV on average, and was about as often too wide as too narrow.", "r²SCAN+U+rVV10 can choose the wrong magnetic order, or give one to a crystal that really has none."], "structure": {"cell": {"a": 13.141, "b": 6.591, "c": 14.041, "beta": 108.93}, "sites": [["Fe", "4e", 0.0653, 0.2063, 0.1452], ["Fe", "4e", 0.12, 0.5007, 0.9768], ["Te", "4e", 0.1109, 0.6923, 0.2174], ["Te", "4e", 0.203, 0.5156, 0.5235], ["Te", "4e", 0.2912, 0.2044, 0.3637], ["Te", "4e", 0.3693, 0.0299, 0.6486], ["Cl", "4e", 0.3858, 0.6389, 0.7819], ["Cl", "4e", 0.4325, 0.7054, 0.05], ["O", "4e", 0.0168, 0.2522, 0.2582], ["O", "4e", 0.0386, 0.5124, 0.1042], ["O", "4e", 0.0922, 0.6991, 0.4465], ["O", "4e", 0.1013, 0.5768, 0.6364], ["O", "4e", 0.1132, 0.2144, 0.0182], ["O", "4e", 0.1925, 0.0118, 0.3787], ["O", "4e", 0.2205, 0.2323, 0.7261], ["O", "4e", 0.2203, 0.0553, 0.8951], ["O", "4e", 0.2324, 0.5933, 0.0977], ["O", "4e", 0.3416, 0.2339, 0.5533]], "relaxed_in": "r²SCAN+U+rVV10 (U = 2.5 eV on Fe)", "starting_structure": "a measured one from the Crystallography Open Database"}, "ground_state": {"method": "r²SCAN+U+rVV10", "program": "dft", "energy_above_hull_meV_per_atom": 5, "magnetic_order": "antiferromagnetic"}, "notes_on_the_results": {"notes": ["The anisotropy is not settled, since the spins' response to spin–orbit coupling comes out unstable. An unstable response may be the method's fault, or the calculated collinear order may be no minimum."]}, "run_times": {"this_calculation": ["r²SCAN single point with force-theorem magnetic anisotropy, stopped by an error, 3 runs (144 atoms, 6 k-points, spin-polarised): 39 to 56 min each on 32 vCPUs (Intel Xeon), summing to 2.3 h."]}}